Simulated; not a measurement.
{"formula": "Zr3PdCu2", "space_group": "P4/mmm", "property": "Bader charges", "method": {"name": "r²SCAN, with Bader's analysis of the density", "program": "our DFT code", "known_error": "In our tests on over 100 crystals, our DFT code's and VASP's mean charges of an element differed by 0.01 e in the median, and by about 0.3 e at most, in perchlorates, where our DFT code's match a calculation with all the electrons."}, "notes": ["Sites are numbered by element in the order of the structure's list, and are given only where an element's atoms differ by 0.05 e or more.", "A Bader charge is not an oxidation state: in a salt it's usually smaller, and in an alloy it also counts how the atoms share the space.", "Our own script averages the atoms' charges, and gives any maximum of the density on a bond between two like atoms of a non-metal or metalloid to those atoms.", "Electrons between the atoms, as in an electride, count as an atom's unless the density has a maximum there."], "caution": "The crystal's structure or ground state is in some doubt; see the notes after the results.", "structure": {"cell": {"a": 3.298, "c": 9.785}, "sites": [["Zr", "1a", 0, 0, 0], ["Zr", "2g", 0, 0, 0.3261], ["Pd", "1d", 0.5, 0.5, 0.5], ["Cu", "2h", 0.5, 0.5, 0.1609]], "relaxed_in": "r²SCAN", "starting_structure": "a calculated one from the Alexandria database"}, "values": {"mean_charges_e": {"Zr": 1.34, "Pd": -1.52, "Cu": -1.25}, "charges_of_unlike_sites_e": {"Zr1": 1.27, "Zr2": 1.38}, "mean_basin_volumes_Å3": {"Zr": 15.4, "Pd": 22.6, "Cu": 18.8}}, "ground_state": {"method": "r²SCAN", "program": "our DFT code", "energy_above_hull_meV_per_atom": 67, "magnetic_order": "antiferromagnetic"}, "notes_on_the_results": {"notes": ["The remaining notes are on the crystal's structure and ground state.", "DFT often gives a metal weak moments that the real one lacks, so this one's may not be real."]}, "run_times": {"this_property": ["Our DFT code, r²SCAN single point with Bader charges (12 atoms, 484 k-points, spin-polarised): 34 s on 16 vCPUs (Intel Xeon)."]}}